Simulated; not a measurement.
{"formula": "KNaTlF5", "space_group": "C2/c", "property": "band gap", "method": {"name": "HSE06, without phonons or spin–orbit coupling, but for the values that name the coupling", "program": "dft"}, "notes": ["The change that spin–orbit coupling makes to the gap is from HSE06 made self-consistent with it.", "Coordinates of k are in the reciprocal axes of the conventional cell."], "values": {"band_gap_eV": 5.16, "gap_type": "indirect", "valence_top_at": "zone-boundary point k = (0.5, 0.5, 0)", "conduction_bottom_at": "Γ", "least_direct_gap_eV": 5.26, "least_direct_gap_at": "Γ", "band_gap_with_spin_orbit_eV": 5.14, "least_direct_gap_with_spin_orbit_eV": 5.23}, "structure": {"cell": {"a": 7.053, "b": 10.54, "c": 8.089, "beta": 108.96}, "sites": [["K", "4e", 0, 0.3419, 0.25], ["Na", "4e", 0, 0.6787, 0.25], ["Tl", "4a", 0, 0, 0], ["F", "4e", 0, 0.0876, 0.25], ["F", "8f", 0.1064, 0.184, 0.6026], ["F", "8f", 0.191, 0.449, 0.945]], "relaxed_in": "r²SCAN", "starting_structure": "a calculated one from the Alexandria database"}, "ground_state": {"method": "r²SCAN", "program": "dft", "energy_above_hull_meV_per_atom": 54, "band_gap_eV": 3.91, "band_gap_with_spin_orbit_eV": 3.89, "magnetic_order": "none"}, "notes_on_the_results": {"on_the_method": {"known_error": "In our tests on ten ionic halides to which it gave 4 to 6 eV, HSE06 was 1.1 to 2.6 eV narrower than the measured band gap."}}, "run_times": {"this_property": ["HSE06 single point with band energies, 2 runs (16 atoms): 8 s (18 k-points, bands at 1 k-point) and 22 s (3×3×3 k-mesh, bands at 5 k-points) on 16 vCPUs (Intel Xeon).", "HSE06+SOC single point with band energies (16 atoms, 18 k-points, bands at 1 k-point): 71 s on 16 vCPUs (Intel Xeon).", "Together these used 27 vCPU-minutes."]}}